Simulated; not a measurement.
{"reaction": "[Ta(HPO₄)(OH)₄(H₂O)]⁻ ⇌ [TaO(HPO₄)(OH)₃(H₂O)]²⁻ + H⁺", "what": "Loss of a proton from Ta(V) with 1 × phosphate, at a net charge of −1", "ligand": {"name": "phosphate", "as_a_neutral_molecule": "H₃PO₄", "SMILES_without_its_movable_protons,_and_with_its_donors_numbered": "[O-:1]P([O-:2])([O-:3])=[O:4]"}, "about": "An equilibrium in water at 25 °C and infinite dilution, of the sort that decides what wet etches, cleans and polishes dissolve and keep in solution. A complex here has one central atom, and is given in its lowest form found, with whatever number of bound waters that has. Ions and ligands are crossed to fill series, so many of these species would really precipitate, polymerise or react further, or form too slowly to be seen, and none of that is considered.", "series": ["Loss of a proton from M(V) with 1 × phosphate, at a net charge of −1", "Loss of a proton from Ta(V) with 1 × L, at a net charge of −1", "Loss of a proton from Ta(V) with n × phosphate, at a net charge of −1", "Loss of a proton from Ta(V) with 1 × phosphate, at a net charge of q"], "method": {"solvent": "There are two models of the water, both inside a continuum. The fuller one gives each solute 12 explicit outer waters, beyond any that are bound to its centre. The other has no outer waters. The continuum has no hydrogen bonds, and hydrates small or highly charged ions too weakly, so without outer waters a reaction that neutralises charge is often too favourable by many powers of ten.", "structures": "The learned potential OrbMol-v2, with a cheap continuum and corrections from DFT, searched the number of bound waters, the donors, the protons' places, the shape and the conformation. The lowest forms were then relaxed in B3LYP-D4 by PySCF, in C-PCM water with SMD's radii, with def2-SVP on H to F, def2-TZVP on heavier atoms (less the main groups' f functions), and diffuse functions on N, chalcogens and halogens. They were ranked by their free energy in ωB97M-V, the main method, less 8 kJ/mol for each bound water, which is our estimate of its gain from outer waters. The lowest was given outer waters, as were any close second and any likely form with one or two more bound waters, which may last only among outer ones. The lowest of those was then taken, by that method and the potential's vibrations, or by DFT's own where those were in doubt. It's used in every method. The model with no outer waters uses the form from which that cluster was begun, which needn't be its own lowest. Except under its clusters, a species is described below as it is with no outer waters.", "outer_waters": "The learned potential searched about 250 arrangements of the outer waters on that form, and B3LYP-D4 relaxed the whole of the likeliest cluster in which the solute keeps its protons and ligands. Its vibrations are from one-sided differences of DFT's forces, less the potential's estimate of their anharmonic error. A solute X has the chemical potential of X(H₂O)₁₂, less that of (H₂O)₁₂ at a twelfth of the liquid's concentration. One minimum so stands for the liquid's many arrangements. Bound waters may come off as it relaxes, which leaves more than 12 outer ones, and those further ones are subtracted at water's own chemical potential. The solute's conformation isn't searched again among the waters, so it may keep an inner hydrogen bond that they would really open. A free ligand, or an ion with only water's ligands, usually has the mean of two or three independent searches. Any CCSD(T) value with outer waters is ωB97M-V's, plus what CCSD(T) changes in the reaction without them, in which each proton is for this counted as H₃O⁺ less H₂O. There is none if a species has another form among the waters.", "free_energies": "All methods share the terms for nuclear motion: a rigid rotor with B3LYP-D4's unscaled harmonic vibrations, from differences of its forces, with Grimme's free-rotor entropy for modes under about 100 cm⁻¹. Small imaginary wavenumbers, which waters' nearly free turns often give, count as real. The terms include the spin's multiplicity and the symmetry number, which for a complex and its clusters is that of its donors on the nearest ideal polyhedron, halved if it's chiral and its ligand isn't. A linear complex has the whole molecule's, if that is larger. Other forms, conformers and orbital degeneracy aren't counted. Solutes are at 1 mol/L, and water is the pure liquid.", "stand_ins": "So it searched again, with a closed-shell element standing in for the centre, for the forms and outer waters of [Ta(HPO₄)(OH)₄(H₂O)]⁻, and for the forms and outer waters of [TaO(HPO₄)(OH)₃(H₂O)]²⁻. DFT relaxed both results with the real element, and the second was taken if it was clearly lower or a new form.", "energies": "Final energies are single points by PySCF, in the def2-TZVPD basis with density fitting, in SMD's continuum of water at 25 °C, with SMD18's radii for Br and I and at least 2 Å for each metal. Elements past Kr have def2's scalar-relativistic core potentials, and there is no other relativity, no spin–orbit coupling and no counterpoise correction. The second continuum is C-PCM, with 1.2 times the van der Waals radii (1.32 Å for H, and at least 2.4 Å for metals) and no surface tensions. The values in a vacuum are on the same structures. There most ions with two or more negative charges don't bind their last electrons, which only the basis holds in. CCSD(T) is a composite estimate of its basis limit in a vacuum, with ωB97M-V's solvation energy added: Hartree–Fock in quadruple zeta, MP2's correlation extrapolated from triple and quadruple zeta (both by PySCF), and Psi4's DLPNO-CCSD(T) less its local MP2 in triple zeta, with its normal cut-offs, but for a tight one on pairs and looser ones on triples. The bases are jun-cc-pV(n+d)Z for H, B to F and Al to Cl, cc-pwCVnZ for the d block, and aug-cc-pwCVnZ less its highest diffuse shell for the heavier p block, with core potentials from Cu on. The d block's outer cores and the heavier p block's d shells are correlated, and other cores are frozen. On 14 small reactions of ours, the local approximation was 0.014 eV (0.6% of their mean size) from canonical CCSD(T) on average, and at most 0.04 eV (3%), and bound every complex a little too weakly. The local approximation can err more for a metal's oxo ions than for other species. On seven such reactions it was within 0.04 eV of canonical CCSD(T) for four, and off by 1.0, 2.2 and 2.3 powers of ten for the rest, the last being for HMnO₄'s pKa with no outer waters, which it puts at −2.0 against the canonical −4.3 (about 50% off).", "water": "With outer waters, a water molecule's chemical potential is the step from (H₂O)₁₂ to (H₂O)₁₃, by the means of about 16 searches of each. Without them, it's that of one molecule in the continuum, at 55.34 mol/L.", "protons": "With outer waters, the proton's chemical potential is calculated, as the step from (H₂O)₁₂ to H⁺(H₂O)₁₂. Without them it isn't calculated: its hydration free energy is −1112.5 kJ/mol, which Tissandier and colleagues derived from measurements (as given by Kelly, Cramer and Truhlar, J. Phys. Chem. B 111, 408).", "properties": "Charges, spins and Wiberg's bond orders are of ωB97M-V's orbitals in SMD, in intrinsic atomic orbitals that are built on the free atoms' Hartree–Fock orbitals. The frontier levels are that calculation's too, where the lowest empty one is often a diffuse state, and the dipole is about the centre of mass.", "tests": "Of 464 species that were searched again with twice the starts, 13 came out over 14 kJ/mol lower with outer waters, which is 2.5 powers of ten in a constant, and 13 as much higher. The largest fall was 25 kJ/mol. Of 925 searches of outer waters on ions that had several, 1 ended over 25 kJ/mol above their middle one, or the lower of two. Such a stray is left out, but wouldn't be noticed in a complex with a ligand, which nearly always has only one. In 189 reactions with no outer waters, ωB97M-V/def2-QZVPPD was 2.9 kJ/mol from the main method on average (4.2% of their free energies' mean size). In 189 reactions with no outer waters, ωB97M-V by Psi4 was 0.9 kJ/mol from the main method on average (1.3% of their free energies' mean size).", "runs": "The runs below include those on rival forms, whose warnings needn't apply to the forms that are used."}, "results": [{"model": "with 12 outer waters", "equation": "[Ta(HPO₄)(OH)₄(H₂O)]⁻ ⇌ [TaO(HPO₄)(OH)₃(H₂O)]²⁻ + H⁺", "known_error": "Against 183 pKa values of complexes and oxoacids that were measured, or follow from measured constants, ωB97M-V's values with 12 outer waters were 1.6 powers of ten off on average (26% of their mean size), with a mean error of −0.3. The other methods' average misses were: PBE0-D3(BJ) 2.2, r²SCAN-D4 2.6, CCSD(T) 2.1 (on 81). Between like-charged cases that differ only in the ion or the ligand, the 1548 changes were off by 55% of their measured mean size, and 90% of the 1221 of a power of ten or more had the right sign. Within one oxidation state, the 563 changes were off by 80% of their measured mean size, and 85% of the 362 of a power of ten or more had the right sign. The check of ωB97M-V, whose marks were 2 powers of ten, 50% and 85%, was missed. For the 29 with this case's charges, the mean error was +0.0, with a standard deviation of 1.6. For the 10 with this ligand, the mean error was −2.0, with a standard deviation of 2.0. Too few have this ion to give an error for those.", "scatter": "Independent searches of one solute's outer waters scatter by about 6 kJ/mol, which here is a standard deviation of about 1.4 in the value.", "pKa": {"ωB97M-V": 2.4, "PBE0-D3(BJ)": 2.8, "r²SCAN-D4": 1.5, "CCSD(T)": -0.1}, "agreement": "The 4 methods differ in sign, and span 2.9, or 121% of ωB97M-V's value. They share the structures and the model of the water, whose errors aren't in that spread."}, {"model": "with no outer waters", "equation": "[Ta(HPO₄)(OH)₄(H₂O)]⁻ ⇌ [TaO(HPO₄)(OH)₃(H₂O)]²⁻ + H⁺", "known_error": "Against 184 pKa values of complexes and oxoacids that were measured, or follow from measured constants, ωB97M-V's values with no outer waters were 3.7 powers of ten off on average (61% of their mean size), with a mean error of −1.6. The other methods' average misses were: PBE0-D3(BJ) 3.7, r²SCAN-D4 3.6, LC-ωPBE-D3(BJ) 3.8, CCSD(T) 4.3 (on 98). Between like-charged cases that differ only in the ion or the ligand, the 1583 changes were off by 91% of their measured mean size, and 87% of the 1256 of a power of ten or more had the right sign. Within one oxidation state, the 564 changes were off by 118% of their measured mean size, and 85% of the 363 of a power of ten or more had the right sign. The check of ωB97M-V, whose marks were 2 powers of ten, 50% and 85%, was missed. For the 29 with this case's charges, the mean error was +2.8, with a standard deviation of 2.9. For the 10 with this ligand, the mean error was −1.8, with a standard deviation of 1.5. Too few have this ion to give an error for those.", "pKa": {"ωB97M-V": 5.2, "PBE0-D3(BJ)": 7.7, "r²SCAN-D4": 7.0, "LC-ωPBE-D3(BJ)": 8.1, "CCSD(T)": 4.3}, "agreement": "The 5 methods agree in sign, and span 3.8, or 73% of ωB97M-V's value. They share the structures and the model of the water, whose errors aren't in that spread.", "in_another_continuum": {"ωB97M-V in C-PCM": 7.2}}], "free_energy's_parts_kJ_per_mol": {"ωB97M-V energy in a vacuum": 1684.5, "ωB97M-V SMD solvation": -499.8, "the protons' cited hydration": -1112.5, "B3LYP-D4 nuclear motion, with spin and symmetry": -42.6, "total with no outer waters": 29.5, "ωB97M-V change to the model with outer waters": -15.6, "total with 12 outer waters": 13.9}, "species": [{"species": "[Ta(HPO₄)(OH)₄(H₂O)]⁻", "spin": "singlet", "coordination_number": 6, "shape": "octahedral", "opposite_each_other": ["H₂O and OH", "OH and OH", "OH and phosphoryl O of HPO₄"], "bonds_to_the_centre": [{"donor": "phosphoryl O of HPO₄", "B3LYP-D4_lengths_Å": [2.006], "ωB97M-V_bond_orders": [0.68]}, {"donor": "OH", "B3LYP-D4_lengths_Å": [1.925, 1.929, 1.953, 2.007], "ωB97M-V_bond_orders": [0.93, 0.93, 0.85, 0.72]}, {"donor": "H₂O", "B3LYP-D4_lengths_Å": [2.27], "ωB97M-V_bond_orders": [0.31]}], "ωB97M-V_charges_e": {"Ta": 1.99, "HPO₄": -1.48, "OH, on average": -0.4, "H₂O": 0.08}, "the_ligands'_movable_protons_are_on": {"phosphoryl O": 1}, "most_positive_proton": {"on": "O", "ωB97M-V_charge_e": 0.427, "B3LYP-D4_bond_length_Å": 0.97}, "ωB97M-V_levels_eV": {"highest filled": -10.047, "lowest empty": 0.748}, "ωB97M-V_dipole_D": 18.66, "ωB97M-V_SMD_solvation_energy_kJ_per_mol": -365.2, "CCSD_T1_diagnostic": 0.0175, "B3LYP-D4_zero_point_energy_kJ_per_mol": 271.1, "symmetry_number": 1, "searched": {"relaxations by the learned potential": 1320, "constitutions ranked by DFT": 135, "forms that DFT began to relax": 27}, "other_forms": [{"form": "[Ta(H₂PO₄)(OH)₅]⁻", "spin": "singlet", "shape": "octahedral", "donors": {"phosphoryl O of H₂PO₄": 1, "OH": 5}, "the_ligands'_movable_protons_are_on": {"phosphoryl O": 2}, "free_energy_above_it_with_no_outer_waters_kJ_per_mol": {"ωB97M-V": 2.6, "PBE0-D3(BJ)": 4.5, "r²SCAN-D4": 4.6, "LC-ωPBE-D3(BJ)": 3.4}}, {"form": "[Ta(HPO₄)(OH)₄]⁻", "spin": "singlet", "shape": "octahedral", "donors": {"phosphoryl O of HPO₄": 2, "OH": 4}, "the_ligands'_movable_protons_are_on": {"phosphoryl O": 1}, "free_energy_above_it_with_no_outer_waters_kJ_per_mol": {"ωB97M-V": -0.9, "PBE0-D3(BJ)": 1.7, "r²SCAN-D4": 5.0, "LC-ωPBE-D3(BJ)": -1.4}}], "B3LYP-D4_harmonic_wavenumbers_cm⁻¹": "50 68 106 123 141 156 170 179 197 204 225 236 252 272 292 304 310 333 355 388 402 425 463 492 498 512 535 569 604 634 666 676 722 822 868 904 1023 1034 1167 1250 1603 2797 3207 3794 3806 3819 3828 3844", "B3LYP-D4_atoms_Å": "Ta 0.000 0.000 0.000; O -0.478 1.885 0.495; P -1.551 2.966 0.045; O -1.478 4.201 0.881; O -1.410 3.137 -1.458; O -2.948 2.225 0.367; O 0.236 -0.641 1.800; O 1.876 0.365 -0.260; O -0.219 0.930 -2.059; O -1.994 -0.214 -0.089; O 0.117 -1.679 -0.992; H -0.625 -2.130 -1.417; H 2.453 0.614 -0.994; H -2.438 -0.875 -0.638; H -0.487 -0.875 2.401; H -2.842 1.251 0.178; H -0.716 0.391 -2.695; H -0.705 1.823 -1.983", "forms_compared_with_outer_waters": {"about": "Each is from its own search, and as DFT left it. Their free energies are by ωB97M-V and the learned potential's vibrations, and are unsure by about 10 kJ/mol. ", "forms": [{"form": "[Ta(HPO₄)(OH)₄(H₂O)]⁻", "spin": "singlet", "shape": "octahedral", "donors": {"phosphoryl O of HPO₄": 1, "OH": 4, "H₂O": 1}, "the_ligands'_movable_protons_are_on": {"phosphoryl O": 1}, "free_energy_kJ_per_mol": 0}, {"form": "[Ta(H₂PO₄)(OH)₅]⁻", "spin": "singlet", "shape": "octahedral", "donors": {"phosphoryl O of H₂PO₄": 1, "OH": 5}, "the_ligands'_movable_protons_are_on": {"phosphoryl O": 2}, "free_energy_kJ_per_mol": 1}]}, "its_clusters_with_outer_waters": [{"hydrogen_bonds_given_to_the_outer_waters": 4, "hydrogen_bonds_taken_from_them": 8, "ωB97M-V_charge_on_them_e": -0.21, "B3LYP-D4_bonds_to_the_centre_Å": {"phosphoryl O of HPO₄": [2.032], "OH": [1.873, 1.926, 1.986, 2.026], "H₂O": [2.307]}, "ωB97M-V_chemical_potential_less_that_with_no_outer_waters_kJ_per_mol": -11.7}], "the_first_cluster's_B3LYP-D4_atoms_Å": "Ta 0.000 0.000 0.000; O -0.854 1.810 -0.351; P -1.890 2.380 -1.382; O -2.288 3.793 -1.063; O -1.327 2.154 -2.781; O -3.185 1.455 -1.178; O -0.400 -0.021 1.830; O 1.786 0.714 0.094; O 0.367 0.168 -2.272; O -1.747 -0.772 -0.675; O 0.738 -1.829 -0.239; H 0.147 -2.547 -0.508; H 2.408 0.802 -0.678; H -1.747 -1.302 -1.497; H -1.232 -0.098 2.395; H -2.884 0.519 -1.025; H -0.040 -0.608 -2.739; H -0.156 0.950 -2.609; O -4.055 4.216 0.990; H -4.621 3.430 1.009; H -3.420 4.042 0.254; O 3.286 -2.624 0.096; H 3.309 -3.575 0.278; H 2.327 -2.393 -0.034; O -3.634 5.247 -2.952; H -3.190 4.724 -2.239; H -4.559 4.959 -2.933; O -2.637 -0.253 3.152; H -3.124 -0.777 2.462; H -2.573 -0.836 3.924; O -3.019 1.996 -6.523; H -2.375 1.910 -7.242; H -2.678 2.739 -5.959; O -2.717 0.303 -4.314; H -2.815 0.748 -5.185; H -2.263 0.976 -3.754; O -2.027 3.866 -4.800; H -1.708 3.253 -4.094; H -2.673 4.427 -4.315; O -1.259 -1.714 -3.309; H -1.084 -2.487 -3.865; H -1.812 -1.089 -3.847; O -3.738 -1.534 1.030; H -3.738 -2.500 1.108; H -3.009 -1.325 0.393; O 4.644 -1.547 -2.015; H 4.575 -2.138 -2.781; H 4.175 -2.019 -1.282; O 3.578 -0.494 1.936; H 2.940 0.035 1.414; H 3.611 -1.332 1.429; O 3.151 0.754 -2.226; H 3.687 -0.077 -2.215; H 2.272 0.489 -2.560"}, {"species": "[TaO(HPO₄)(OH)₃(H₂O)]²⁻", "spin": "singlet", "coordination_number": 6, "shape": "distorted octahedral", "opposite_each_other": ["H₂O and O", "OH and OH", "OH and phosphoryl O of HPO₄"], "bonds_to_the_centre": [{"donor": "phosphoryl O of HPO₄", "B3LYP-D4_lengths_Å": [2.053], "ωB97M-V_bond_orders": [0.59]}, {"donor": "O", "B3LYP-D4_lengths_Å": [1.781], "ωB97M-V_bond_orders": [1.65]}, {"donor": "OH", "B3LYP-D4_lengths_Å": [1.985, 1.996, 2.066], "ωB97M-V_bond_orders": [0.78, 0.76, 0.58]}, {"donor": "H₂O", "B3LYP-D4_lengths_Å": [2.446], "ωB97M-V_bond_orders": [0.2]}], "ωB97M-V_charges_e": {"Ta": 1.88, "HPO₄": -1.59, "OH, on average": -0.49, "O": -0.84, "H₂O": 0.02}, "the_ligands'_movable_protons_are_on": {"phosphoryl O": 1}, "most_positive_proton": {"on": "O", "ωB97M-V_charge_e": 0.413, "B3LYP-D4_bond_length_Å": 0.969}, "ωB97M-V_levels_eV": {"highest filled": -9.755, "lowest empty": 0.847}, "ωB97M-V_dipole_D": 16.74, "ωB97M-V_SMD_solvation_energy_kJ_per_mol": -865.1, "CCSD_T1_diagnostic": 0.0178, "B3LYP-D4_zero_point_energy_kJ_per_mol": 245.0, "symmetry_number": 1, "searched": {"relaxations by the learned potential": 440, "constitutions ranked by DFT": 50, "forms that DFT began to relax": 18}, "other_forms": [{"form": "[TaO(PO₄)(OH)₂(H₂O)]²⁻", "spin": "singlet", "shape": "octahedral", "donors": {"phosphoryl O of PO₄": 2, "OH": 2, "O": 1, "H₂O": 1}, "free_energy_above_it_with_no_outer_waters_kJ_per_mol": {"ωB97M-V": 3.5, "PBE0-D3(BJ)": 5.7, "r²SCAN-D4": 9.0, "LC-ωPBE-D3(BJ)": 3.4}}, {"form": "[TaO(HPO₄)(OH)₃]²⁻", "spin": "singlet", "shape": "octahedral", "donors": {"phosphoryl O of HPO₄": 2, "OH": 3, "O": 1}, "the_ligands'_movable_protons_are_on": {"phosphoryl O": 1}, "free_energy_above_it_with_no_outer_waters_kJ_per_mol": {"ωB97M-V": 5.3, "PBE0-D3(BJ)": 10.0, "r²SCAN-D4": 12.1, "LC-ωPBE-D3(BJ)": 5.7}}], "B3LYP-D4_harmonic_wavenumbers_cm⁻¹": "38 96 110 129 156 167 172 206 211 218 240 243 257 272 282 303 326 381 394 398 462 493 515 516 551 567 577 632 658 689 815 846 854 927 997 1019 1147 1294 1606 2958 2978 3805 3814 3820 3828", "B3LYP-D4_atoms_Å": "Ta 0.000 0.000 0.000; O -0.853 0.147 -1.862; P -2.190 -0.328 -2.547; O -2.285 -1.843 -2.420; O -2.334 0.225 -3.934; O -3.330 0.345 -1.621; O 1.566 -0.939 -0.805; O 0.349 -0.644 1.845; O 0.732 1.618 0.133; O -1.945 0.382 0.583; O -0.880 -2.268 -0.255; H -1.467 -2.531 0.470; H -1.462 -2.241 -1.079; H 0.016 -1.507 2.128; H 1.461 -1.876 -1.026; H -2.264 -0.062 1.381; H -2.977 0.387 -0.676", "its_clusters_with_outer_waters": [{"hydrogen_bonds_given_to_the_outer_waters": 4, "hydrogen_bonds_taken_from_them": 12, "ωB97M-V_charge_on_them_e": -0.5, "B3LYP-D4_bonds_to_the_centre_Å": {"phosphoryl O of HPO₄": [2.026], "O": [1.802], "OH": [1.988, 2.001, 2.041], "H₂O": [2.396]}, "ωB97M-V_chemical_potential_less_that_with_no_outer_waters_kJ_per_mol": -34.3}], "the_first_cluster's_B3LYP-D4_atoms_Å": "Ta 0.000 0.000 0.000; O -0.483 0.743 -1.822; P -1.334 0.650 -3.120; O -2.231 -0.583 -3.050; O -0.442 0.729 -4.335; O -2.236 1.973 -3.113; O 1.495 -1.034 -0.804; O 0.014 -1.142 1.643; O 0.941 1.436 0.547; O -1.862 0.607 0.576; O -1.264 -1.836 -0.881; H -1.881 -2.174 -0.191; H -1.787 -1.497 -1.655; H 0.262 -0.650 2.449; H 1.396 -1.995 -0.977; H -2.398 -0.025 1.073; H -2.760 2.081 -2.251; O 2.059 -0.187 -3.378; H 1.831 -0.474 -2.460; H 1.218 0.170 -3.746; O -4.209 2.142 -5.174; H -4.214 1.168 -5.315; H -3.526 2.242 -4.482; O 1.082 1.104 3.336; H 0.345 1.600 3.723; H 1.075 1.355 2.384; O 0.788 -3.672 -1.514; H -0.061 -3.205 -1.373; H 1.027 -3.471 -2.451; O 1.403 -2.889 -4.105; H 0.450 -2.794 -4.355; H 1.705 -1.970 -3.940; O -1.270 -2.654 -4.670; H -1.603 -2.001 -4.012; H -1.265 -2.130 -5.498; O -3.458 2.192 -0.821; H -2.882 1.586 -0.264; H -4.331 1.771 -0.840; O 2.738 2.156 -1.620; H 2.566 1.459 -2.281; H 2.144 1.930 -0.874; O -0.329 3.736 -0.508; H -0.828 3.337 -1.238; H 0.134 2.970 -0.102; O -2.323 -2.548 1.547; H -1.460 -2.113 1.762; H -2.211 -3.479 1.788; O -1.323 -0.555 -6.537; H -0.830 -0.309 -7.333; H -0.946 -0.015 -5.792; O -3.886 -0.640 -5.324; H -3.416 -0.666 -4.459; H -3.143 -0.648 -5.962"}], "run_times": ["a search by a learned potential (OrbMol-v2, with a cheap continuum), with single points by B3LYP-D4 in C-PCM water in PySCF (21 atoms): 348 s on 16 vCPUs (AMD EPYC).", "relaxation of the likeliest forms by B3LYP-D4 in C-PCM water, in PySCF, 8 runs (12 to 18 atoms): 106 to 1,176 s each on 8 vCPUs (AMD EPYC, Intel Xeon).", "a search by a learned potential (OrbMol-v2, with a cheap continuum), with single points and forces by B3LYP-D4 in C-PCM water in PySCF, 3 runs (18 to 21 atoms): 337 to 483 s each on 16 vCPUs (AMD EPYC, Intel Xeon).", "a search by a learned potential (OrbMol-v2, with a cheap continuum and a closed-shell stand-in for the centre), with single points by B3LYP-D4 in C-PCM water in PySCF (21 atoms): 235 s on 16 vCPUs (AMD EPYC).", "a search by a learned potential (OrbMol-v2, with a cheap continuum and a closed-shell stand-in for the centre), with single points and forces by B3LYP-D4 in C-PCM water in PySCF, 3 runs (18 to 21 atoms): 264 to 292 s each on 16 vCPUs (AMD EPYC).", "a search by a learned potential (OrbMol-v2, with a cheap continuum), with single points by B3LYP-D4 in C-PCM water in PySCF (3 atoms): 18 s on 8 vCPUs (AMD EPYC).", "relaxation of the likeliest forms by B3LYP-D4 in C-PCM water, in PySCF (3 atoms): 17 s on 4 vCPUs (AMD EPYC).", "vibrations by B3LYP-D4 in C-PCM water, in PySCF (3 atoms): 5 s on 4 vCPUs (AMD EPYC).", "def2-TZVPD single points in PySCF, in four functionals in SMD water, and in ωB97M-V also in C-PCM and a vacuum, 18 runs (3 to 18 atoms): 11 to 767 s each on 4 vCPUs (AMD EPYC, Intel Xeon).", "vibrations by B3LYP-D4 in C-PCM water, in PySCF, 6 runs (14 to 18 atoms): 242 to 427 s each on 16 vCPUs (AMD EPYC, Intel Xeon).", "a search for forms with more bound waters by a learned potential (OrbMol-v2, with a cheap continuum), with single points by B3LYP-D4 in C-PCM water in PySCF, 2 runs (20 to 21 atoms): 54 to 60 s each on 8 vCPUs (AMD EPYC, Intel Xeon).", "a search of outer waters by a learned potential (OrbMol-v2, with a cheap continuum), 3 runs (53 to 54 atoms): 750 to 1,084 s each on 32 vCPUs (AMD EPYC, Intel Xeon).", "relaxation with outer waters by B3LYP-D4 in C-PCM water, in PySCF, 6 runs (53 to 54 atoms): 1,016 to 2,010 s each on 16 vCPUs (AMD EPYC, Intel Xeon).", "a search of outer waters by a learned potential (OrbMol-v2, with a cheap continuum), with a closed-shell stand-in for the centre, 3 runs (53 to 54 atoms): 834 to 1,621 s each on 32 vCPUs (AMD EPYC, Intel Xeon).", "def2-TZVPD single points in PySCF, in three functionals in SMD water, 3 runs (53 to 54 atoms): 734 to 863 s each on 32 vCPUs (AMD EPYC).", "vibrations with outer waters by B3LYP-D4 in C-PCM water, in PySCF, 6 runs (53 to 54 atoms): 1,497 to 2,309 s each on 32 vCPUs (AMD EPYC, Intel Xeon)."]}